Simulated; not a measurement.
{"formula": "I", "space_group": "Cmce", "property": "relaxed structure and ground state", "method": {"name": "revPBE", "program": "dft", "in_general": "The crystal is relaxed with density functional theory in a plane-wave PAW code, using revPBE, a GGA functional, with spin. DFT starts from a learned potential's guess (PET-MAD or PET-OMat) where that lies near the starting structure, and from the starting structure too where the guess goes far. A few collinear magnetic orders are tried wherever a moment survives, and the relaxation keeps the starting symmetry unless such an order lowers it. All this is at 0 K, for perfectly ordered crystals, without zero-point energy, spin–orbit coupling, a Hubbard U or long-range dispersion forces.", "caveats": ["Spin–orbit coupling, which is left out, may narrow this gap. In our tests on 207 iodides, pooled over methods from PBE and r²SCAN to hybrids and G₀W₀, it took 0.2 eV off the gap in the median, and up to 0.5."]}, "caution": "Some of these results are doubtful; see the notes after them.", "structure": {"cell": {"a": 12.596, "b": 4.911, "c": 9.904}, "sites": [["I", "8f", 0, 0.1463, 0.121]], "relaxed_in": "revPBE", "starting_structure": "a measured one from the Crystallography Open Database", "before_relaxation": {"space_group": "Cmce", "cell": {"a": 7.255, "b": 4.795, "c": 9.78}, "sites": [["I", "8f", 0, 0.15, 0.117]]}}, "values": {"volume_Å3_per_atom": 76.59, "density_g_per_cm3": 2.75, "formation_energy_eV_per_atom": 0.0, "band_gap_eV": 1.18, "least_direct_gap_eV": 1.18, "magnetic_order": "none"}, "measured": ["The calculation began from the structure of COD 1010091 (Harris et al., Journal of the American Chemical Society, 1928, doi:10.1021/ja01393a009)."], "notes_on_the_results": {"notes": ["Relaxed I: space group Cmce, 4 atoms in the primitive cell, 76.59 Å³ per atom, 2.75 g/cm³", "Neighbours: I has 1 I at 2.79 Å.", "The strongest bonds, judged by their lengths, form separate I₂ groups, and the shortest contact between those is I–I at 3.54 Å.", "DFT ends in this structure from a learned potential's guess, which lay near the starting structure.", "Formation energy: 0.000 eV per atom, from solid I₂ (space group Cmce).", "Magnetism: no moments survive from a start with parallel spins.", "Band gap (revPBE): 1.18 eV, direct, at Γ. Spin–orbit coupling, which is left out, may narrow this gap. In our tests on 207 iodides, pooled over methods from PBE and r²SCAN to hybrids and G₀W₀, it took 0.2 eV off the gap in the median, and up to 0.5."], "on_the_method": {"caveats": ["Its layers, chains or molecules are all but unbound in this functional, so its volume probably depends on where the relaxation stopped."]}}, "run_times": {"this_calculation": ["revPBE single point (4 atoms, 75 k-points, spin-polarised): 4 s on 4 vCPUs (Intel Xeon).", "revPBE relaxation, 3 runs (4 atoms): from 13 s (45 k-points, 2 steps) to 69 s (144 k-points, 5 steps) on 4 vCPUs (Intel Xeon), summing to 2.5 min.", "revPBE single point with band energies, 4 runs (4 atoms, 45 k-points): from 6 s (bands at 6 k-points) to 15 s (bands at 62 k-points) on 4 vCPUs, summing to 36 s.", "Together these used 12 vCPU-minutes."]}}